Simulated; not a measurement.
{"formula": "La2ZrPd9", "space_group": "P4/mmm", "property": "electric field gradients and quadrupole couplings", "method": {"name": "r²SCAN", "program": "dft", "known_error": "In our tests on 74 crystals, 83 quadrupole couplings of various elements lay typically 10% from the measured ones, and within 25% four times in five, though small ones can be far off."}, "caution": "Some of these results are doubtful; see the notes after them.", "values": {"sites": null}, "structure": {"cell": {"a": 4.13, "c": 12.417}, "sites": [["La", "2g", 0, 0, 0.3301], ["Zr", "1a", 0, 0, 0], ["Pd", "1c", 0.5, 0.5, 0], ["Pd", "2e", 0, 0.5, 0.5], ["Pd", "2h", 0.5, 0.5, 0.3262], ["Pd", "4i", 0, 0.5, 0.1526]], "relaxed_in": "r²SCAN", "starting_structure": "a calculated one from the Alexandria database"}, "ground_state": {"method": "r²SCAN", "program": "dft", "energy_above_hull_meV_per_atom": 4, "magnetic_order": "none"}, "notes_on_the_results": {"notes": ["The gradients are for atoms at rest. Vzz is the tensor's principal value of largest size, in 10²¹ V/m², and η its asymmetry. C_Q is the size of eQVzz/h, for ¹³⁹La, which has spin 7/2 and Q = +206 mb (Stone, IAEA, INDC(NDS)-0833, 2021). A site's number counts its element's sites in the structure's order. None is given as a value, since a gradient at La didn't settle.", "The gradient at La didn't settle, since its Vzz of about −0.66 changes by 0.18 on a coarser mesh of k-points.", "Vzz at other sites: Zr −1.05, Pd1 −8.50, Pd2 −12.7, Pd3 −13.2, Pd4 −11.3.", "At another element's site that isn't called unsure, a coarser mesh of k-points may change the gradient by up to a quarter, or by 0.04 × 10²¹ V/m² where it is small."]}, "run_times": {"this_property": ["r²SCAN single point with electric field gradients (12 atoms, 864 k-points): 14 s on 16 vCPUs (AMD EPYC).", "r²SCAN single point with electric field gradients (12 atoms, 432 k-points): 26 s on 4 vCPUs (AMD EPYC).", "Together these used 5.5 vCPU-minutes."]}}